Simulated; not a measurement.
{"series": "Permittivity and gap: perovskite BaTiO₃ with n times 1 Na for Ba and 1 Nb for Ti, with its cations in a quasi-random order, stress-free", "what_changes": "the share", "about": "These values are gathered from the members' own records, and the series may have further members that aren't given here. A pair of members is compared in the methods that have both. The methods disagree on it if two put it in opposite orders, each by more than any stated margin, and it's otherwise too close to tell if one is within that margin. Signs are counted likewise. A percentage is null where the mean size is within the margin. Agreement between methods doesn't show that they're right.", "quantities": [{"quantity": "1000 over the mean static permittivity", "methods_and_checks": [{"for": ["n = 0"], "about": "DFT in VASP at 0 K, in small ordered cells, from structures that the learned potential PET-MAD proposed. Each functional has its own relaxations. A ferroelectric cell's permittivity is that of one frozen domain. So a dopant or strain that makes it more polar can lower it here, and yet raise it at room temperature, by bringing the Curie point nearer. No such permittivity has a check against measurements. Of the checks against measurements that bear on such cells, r²SCAN+rVV10 passed 2 and missed 2, as the members' records say."}, {"for": ["n = 1 in 8 formula units, Ba₇NaTi₇NbO₂₄", "n = 2 in 8 formula units, Ba₆Na₂Ti₆Nb₂O₂₄", "n = 4 in 8 formula units, Ba₄Na₄Ti₄Nb₄O₂₄"], "about": "DFT in VASP at 0 K, in small ordered cells, from structures that the learned potential PET-MAD proposed. Each functional has its own relaxations. A ferroelectric cell's permittivity is that of one frozen domain. So a dopant or strain that makes it more polar can lower it here, and yet raise it at room temperature, by bringing the Curie point nearer. No such permittivity has a check against measurements. Of the checks against measurements that bear on such cells, r²SCAN+rVV10 passed 2 and missed 3, as the members' records say. It missed the check of changes with doping and alloying. A doped cell is one arrangement in one shape of cell, either of which can decide the sign of a change."}], "members": [{"member": "n = 0", "note": "By formal charges, its ions' shifts give a polarisation in µC/cm² of 23.4 in r²SCAN+rVV10, 22.7 in PBEsol and 17.7 in the LDA. Its own record lists a doubt.", "r²SCAN+rVV10": 20.5, "PBEsol": 17.9, "LDA": 11.2}, {"member": "n = 1 in 8 formula units, Ba₇NaTi₇NbO₂₄", "note": "By formal charges, its ions' shifts give a polarisation in µC/cm² of 21.5 in r²SCAN+rVV10, 21.1 in PBEsol and 17.6 in the LDA. Its own record lists a doubt.", "r²SCAN+rVV10": 14.1, "PBEsol": 14.0, "LDA": 12.5}, {"member": "n = 2 in 8 formula units, Ba₆Na₂Ti₆Nb₂O₂₄", "note": "As the cell repeats, its added Na and Nb atoms form endless rows of sites under 4 Å apart. By formal charges, its ions' shifts give a polarisation in µC/cm² of 22.1 in r²SCAN+rVV10, 21.3 in PBEsol and 18.5 in the LDA. Its own record lists a doubt.", "r²SCAN+rVV10": 10.2, "PBEsol": 9.9, "LDA": 8.9}, {"member": "n = 4 in 8 formula units, Ba₄Na₄Ti₄Nb₄O₂₄", "note": "As the cell repeats, its added Na and Nb atoms form an endless network of sites under 4 Å apart. By formal charges, its ions' shifts give a polarisation in µC/cm² of 24.6 in r²SCAN+rVV10, 23.3 in PBEsol and 21.9 in the LDA. Its own record lists a doubt.", "r²SCAN+rVV10": 12.0, "PBEsol": 11.4, "LDA": 11.4}], "agreement": {"margin": 0.4, "all methods": {"on_each_member's_sign": {"agree": 4, "disagree": 0}, "on_each_pair's_order": {"agree": 4, "disagree": 1, "too_close_to_tell": 1}}, "PBEsol against r²SCAN+rVV10": {"on_each_member's_sign": {"agree": 4, "disagree": 0}, "on_each_pair's_order": {"agree": 6, "disagree": 0}, "mean_difference": -0.9, "mean_absolute_difference_as_percent_of_the_mean_size": 6.3, "mean_absolute_difference_in_changes_between_members_as_percent_of_their_mean_size": 23.6}, "LDA against r²SCAN+rVV10": {"on_each_member's_sign": {"agree": 4, "disagree": 0}, "on_each_pair's_order": {"agree": 4, "disagree": 1, "too_close_to_tell": 1}, "mean_difference": -3.2, "mean_absolute_difference_as_percent_of_the_mean_size": 22.5, "mean_absolute_difference_in_changes_between_members_as_percent_of_their_mean_size": 80.0}}}, {"quantity": "the permittivity between fields of ±1 MV/cm along the most polarisable axis", "methods_and_checks": [{"for": ["n = 0"], "about": "DFT in VASP at 0 K, in small ordered cells, from structures that the learned potential PET-MAD proposed. Each functional has its own relaxations. Of the checks against measurements that bear on such cells, r²SCAN+rVV10 passed none and missed 1, as the members' records say."}, {"for": ["n = 1 in 8 formula units, Ba₇NaTi₇NbO₂₄", "n = 2 in 8 formula units, Ba₆Na₂Ti₆Nb₂O₂₄", "n = 4 in 8 formula units, Ba₄Na₄Ti₄Nb₄O₂₄"], "about": "DFT in VASP at 0 K, in small ordered cells, from structures that the learned potential PET-MAD proposed. Each functional has its own relaxations. Of the checks against measurements that bear on such cells, r²SCAN+rVV10 passed none and missed 1, as the members' records say. A doped cell is one arrangement in one shape of cell, either of which can decide the sign of a change."}], "members": [{"member": "n = 0", "note": "The field switches it in the LDA. Its own record lists a doubt.", "r²SCAN+rVV10": 53.4, "PBEsol": 66.4, "LDA": 259.0}, {"member": "n = 1 in 8 formula units, Ba₇NaTi₇NbO₂₄", "note": "The field switches it in the LDA. Its own record lists a doubt.", "r²SCAN+rVV10": 71.5, "PBEsol": 74.6, "LDA": 250.0}, {"member": "n = 2 in 8 formula units, Ba₆Na₂Ti₆Nb₂O₂₄", "note": "As the cell repeats, its added Na and Nb atoms form endless rows of sites under 4 Å apart. The field switches it in every functional. Its own record lists a doubt.", "r²SCAN+rVV10": 217.0, "PBEsol": 219.0, "LDA": 198.0}, {"member": "n = 4 in 8 formula units, Ba₄Na₄Ti₄Nb₄O₂₄", "note": "As the cell repeats, its added Na and Nb atoms form an endless network of sites under 4 Å apart. The field switches it in PBEsol and the LDA. Its own record lists a doubt.", "r²SCAN+rVV10": 116.0, "PBEsol": 231.0, "LDA": 211.0}], "agreement": {"margin": 5.9, "all methods": {"on_each_member's_sign": {"agree": 4, "disagree": 0}, "on_each_pair's_order": {"agree": 0, "disagree": 6}}, "PBEsol against r²SCAN+rVV10": {"on_each_member's_sign": {"agree": 4, "disagree": 0}, "on_each_pair's_order": {"agree": 5, "disagree": 1}, "mean_difference": 33.3, "mean_absolute_difference_as_percent_of_the_mean_size": 29.1, "mean_absolute_difference_in_changes_between_members_as_percent_of_their_mean_size": 65.2}, "LDA against r²SCAN+rVV10": {"on_each_member's_sign": {"agree": 4, "disagree": 0}, "on_each_pair's_order": {"agree": 0, "disagree": 6}, "mean_difference": 115.0, "mean_absolute_difference_as_percent_of_the_mean_size": 108.8, "mean_absolute_difference_in_changes_between_members_as_percent_of_their_mean_size": 141.5}}}, {"quantity": "the gap, in eV", "methods_and_checks": [{"for": ["n = 0"], "about": "DFT in VASP at 0 K, in small ordered cells, from structures that the learned potential PET-MAD proposed. Each functional has its own relaxations, but for the hybrids and any G₀W₀, which are on the r²SCAN+rVV10 structures. Of the checks against measurements that bear on such cells, HSE06 passed 1 and missed none, as the members' records say."}, {"for": ["n = 1 in 8 formula units, Ba₇NaTi₇NbO₂₄", "n = 2 in 8 formula units, Ba₆Na₂Ti₆Nb₂O₂₄", "n = 4 in 8 formula units, Ba₄Na₄Ti₄Nb₄O₂₄"], "about": "DFT in VASP at 0 K, in small ordered cells, from structures that the learned potential PET-MAD proposed. Each functional has its own relaxations, but for the hybrids and any G₀W₀, which are on the r²SCAN+rVV10 structures. Of the checks against measurements that bear on such cells, HSE06 passed 1 and missed none, as the members' records say. A doped cell is one arrangement in one shape of cell, either of which can decide the sign of a change."}], "members": [{"member": "n = 0", "note": "Its own record lists a doubt.", "r²SCAN+rVV10": 2.75, "PBEsol": 2.32, "LDA": 2.13, "HSE06": 3.87, "dielectric-dependent hybrid": 3.88, "G₀W₀": 4.3}, {"member": "n = 1 in 8 formula units, Ba₇NaTi₇NbO₂₄", "note": "Its own record lists a doubt.", "r²SCAN+rVV10": 2.52, "PBEsol": 2.12, "LDA": 2.0, "HSE06": 3.59, "dielectric-dependent hybrid": 3.63}, {"member": "n = 2 in 8 formula units, Ba₆Na₂Ti₆Nb₂O₂₄", "note": "As the cell repeats, its added Na and Nb atoms form endless rows of sites under 4 Å apart. Its own record lists a doubt.", "r²SCAN+rVV10": 2.45, "PBEsol": 2.05, "LDA": 1.93, "HSE06": 3.52, "dielectric-dependent hybrid": 3.58}, {"member": "n = 4 in 8 formula units, Ba₄Na₄Ti₄Nb₄O₂₄", "note": "As the cell repeats, its added Na and Nb atoms form an endless network of sites under 4 Å apart. Its own record lists a doubt.", "r²SCAN+rVV10": 2.19, "PBEsol": 1.77, "LDA": 1.71, "HSE06": 3.18, "dielectric-dependent hybrid": 3.3}], "agreement": {"margin": 0.02, "all methods": {"on_each_member's_sign": {"agree": 4, "disagree": 0}, "on_each_pair's_order": {"agree": 6, "disagree": 0}}, "PBEsol against r²SCAN+rVV10": {"on_each_member's_sign": {"agree": 4, "disagree": 0}, "on_each_pair's_order": {"agree": 6, "disagree": 0}, "mean_difference": -0.413, "mean_absolute_difference_as_percent_of_the_mean_size": 16.6, "mean_absolute_difference_in_changes_between_members_as_percent_of_their_mean_size": 6.3}, "LDA against r²SCAN+rVV10": {"on_each_member's_sign": {"agree": 4, "disagree": 0}, "on_each_pair's_order": {"agree": 6, "disagree": 0}, "mean_difference": -0.535, "mean_absolute_difference_as_percent_of_the_mean_size": 21.6, "mean_absolute_difference_in_changes_between_members_as_percent_of_their_mean_size": 24.0}, "HSE06 against r²SCAN+rVV10": {"on_each_member's_sign": {"agree": 4, "disagree": 0}, "on_each_pair's_order": {"agree": 6, "disagree": 0}, "mean_difference": 1.06, "mean_absolute_difference_as_percent_of_the_mean_size": 42.9, "mean_absolute_difference_in_changes_between_members_as_percent_of_their_mean_size": 22.3}, "dielectric-dependent hybrid against r²SCAN+rVV10": {"on_each_member's_sign": {"agree": 4, "disagree": 0}, "on_each_pair's_order": {"agree": 6, "disagree": 0}, "mean_difference": 1.12, "mean_absolute_difference_as_percent_of_the_mean_size": 45.2, "mean_absolute_difference_in_changes_between_members_as_percent_of_their_mean_size": 4.6}}}]}